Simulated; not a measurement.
{"compound": "BiI3", "formula": "BiI3", "g_per_mol": 589.7, "ligands_with_charges_guessed_from_their_bond_lengths": {"I": "[I-]"}, "crystal": "The start is a measured structure (Trotter and Zobel, 1966, Zeitschrift fuer Kristallographie, Kristallgeometrie, Kristallphysik, Kristallchemie (-144,1977) 123 67; COD 8104287). As it's used here, it's in R-3 and is made of endless layers, with 2 BiI3 in a primitive cell.", "method": "Plane-wave PAW DFT in VASP 6.6.1, at 520 eV, without spin–orbit coupling. rev-vdW-DF2 relaxed the crystal, with its cell and in its starting symmetry unless a mode at Γ proved clearly unstable, and the free molecule. r²SCAN-D4, r²SCAN+rVV10 and, in all but the dearest crystals, PBE0-D4 are single points on those structures. The compound is taken to stay this crystal and to evaporate whole: melting, other crystal forms, the loss of a ligand and decomposition weren't calculated, so a value doesn't show that it can be sublimed. Each molecule is in a cube that keeps it over 9 Å from its images, with a dipole correction. The crystal's k-mesh is 2×2×2 for its energies, in a primitive cell of 7.6×7.6×8.2 Å. PBE0's exact exchange is cut off at 7 Å in both phases. No other size of molecule was tried in the vapour. Every method shares rev-vdW-DF2's harmonic vibrations. The crystal has no thermal expansion or disorder, which overstates the entropy of sublimation and the pressure. The gas is ideal, with one conformer and any mirror image. Above its melting point the real pressure is the liquid's, which is lower. The vibrations come from finite differences, of 0.015 Å in the gas and 0.015 Å in the crystal, in a cell of 64 atoms at one k-point, with Phonopy and no dipole–dipole correction. Imaginary modes count as real, and none as under 8 cm⁻¹.", "known_errors": ["In a check against measurements, rev-vdW-DF2 met our marks for enthalpies and temperatures, but missed our mark for changes between like compounds. They're mostly halides, carbonyls, cyclopentadienyls and β-diketonates, with no amide or alkoxide. Some vibrations, single points and gases' shapes were redone after its first scores.", "On 69 measured crystals the enthalpy's mean error was 13% in rev-vdW-DF2, 13% in r²SCAN-D4, 19% in r²SCAN+rVV10 and 11% in PBE0-D4, with biases of +8%, +3%, +17% and +3%. Part of that is the measurements', as two of one compound differ by 13% on average, in the 39 that have several. In rev-vdW-DF2 the change between 92 like pairs was off by 14 kJ/mol (81% of its mean size), with the right sign in 40 of the 53 changes of 10 kJ/mol or more.", "On 29, the kelvins at which a measured pressure is reached were off by 8%, 12%, 8% and 12%, in that order of methods, and the pressures by a mean 1.0, 1.6, 1.0 and 1.7 powers of ten. For the 16 metal-organics, hypothetical packings included, log10 of the calculated pressure over the measured one averaged +1.2, +1.9, +0.1 and +2.4, and 9 M(acac)3's entropies of sublimation were 12 to 20% too high, which r²SCAN+rVV10's high enthalpies offset.", "Hypothetical packings were off by 24% in 25 enthalpies and 15% in 6 temperatures, in rev-vdW-DF2. The worst temperature, ZrBr4's, was off by -44%.", "A second DFT program, our DFT code, repeated 44 early crystals' static energies on the same structures. It differed by a mean 1.5% in r²SCAN+rVV10, but was always lower in rev-vdW-DF2: by 4 to 7% for compounds with carbon, and by up to 18% for halides.", "In small crystals, 680 eV (six tested) or finer grids (five) moved the static energies by 0.6% at most. Another 3 Å on the least vacuum and the mesh's least repeat (eleven) moved them by up to 0.3%, or 2% in SbI3. A larger cell for the vibrations moved six crystals' entropies by up to 1.6%, and their lowest optical modes by up to 7%, but in 39 whose first cell had forces of over 0.04 eV/Å it moved the entropy by up to 6%, and in 17 of those a low mode by 10 to 58%. ", "For a random 30 early molecules of over 35 atoms, a longer search of the gas's shapes, from another seed, gained at most 0.6 kJ/mol (0.3% of the static energy). "], "spin": {"net_unpaired_electrons": "0", "about": "No other spin of the crystal's own molecule was calculated."}, "sublimation": [{"change": "BiI3, crystal → BiI3, gas", "static_energy_kJ_per_mol": {"rev-vdW-DF2": 155.7, "r²SCAN-D4": 136.4, "r²SCAN+rVV10": 150.0, "PBE0-D4": 166.9, "range": "30.5 kJ/mol, 20% of their mean size"}, "enthalpy_at_298_K_kJ_per_mol": {"rev-vdW-DF2": 150.7, "r²SCAN-D4": 131.5, "r²SCAN+rVV10": 145.1, "PBE0-D4": 162.0, "range": "30.5 kJ/mol, 21% of their mean size"}, "entropy_at_298_K_and_1_bar_J_per_mol_K": 188, "zero_point_change_kJ_per_mol": -1.2}, {"change": "2 BiI3, crystal → Bi2I6 (the dimer), gas", "static_energy_kJ_per_mol": {"rev-vdW-DF2": 251.9, "r²SCAN-D4": 219.2, "r²SCAN+rVV10": 240.9, "PBE0-D4": 269.9, "range": "50.7 kJ/mol, 21% of their mean size"}, "enthalpy_at_298_K_kJ_per_mol": {"rev-vdW-DF2": 247.0, "r²SCAN-D4": 214.3, "r²SCAN+rVV10": 236.1, "PBE0-D4": 265.0, "range": "50.7 kJ/mol, 21% of their mean size"}, "entropy_at_298_K_and_1_bar_J_per_mol_K": 245, "zero_point_change_kJ_per_mol": -1.6}], "vapour_pressure_over_the_crystal": {"°C": [25, 300, 350, 400], "log10_Pa": {"rev-vdW-DF2": [-11.6, 0.9, 2.0, 2.9], "r²SCAN-D4": [-8.2, 2.7, 3.6, 4.4], "r²SCAN+rVV10": [-10.6, 1.5, 2.5, 3.3], "PBE0-D4": [-13.5, -0.1, 1.1, 2.0], "range": [5.3, 2.8, 2.5, 2.4]}, "K_at_which_it_is_133_Pa_(1_Torr)": {"rev-vdW-DF2": 629, "r²SCAN-D4": 546, "r²SCAN+rVV10": 605, "PBE0-D4": 678, "range": "132 K, 21% of their mean size"}, "share_of_the_molecules_there": {"BiI3": {"rev-vdW-DF2": 1.0, "r²SCAN-D4": 1.0, "r²SCAN+rVV10": 1.0, "PBE0-D4": 1.0}, "Bi2I6 (the dimer)": {"rev-vdW-DF2": 9.7e-06, "r²SCAN-D4": 1.2e-05, "r²SCAN+rVV10": 1.3e-05, "PBE0-D4": 1.1e-05}}}, "parts_of_the_first_static_energy_kJ_per_mol": {"the_D4_term_of_r²SCAN-D4": 41.3, "the_D4_term_of_PBE0-D4": 106.0}, "in_rev-vdW-DF2": {"crystal": {"density_g_per_cm3": 5.63, "lowest_optical_modes_at_Γ_cm-1": "32 33 33 39 49 49 50 53 53 71 82 82", "space_group": "R-3", "hall_symbol": "-R 3", "cell_Å_and_degrees": [7.592, 7.592, 20.908, 90.0, 90.0, 120.0], "fractional_sites": "Bi 0.3333 0.6667 0.4999; I 0.3349 0.9985 0.4133"}, "gas": {"BiI3": {"search": "The learned potential OrbMol-v2 relaxed 24 shaken starts, with its groups turned and its ligands swung about the metal. DFT relaxed the shape that it has in the crystal's start, and the potential's lowest. They ended within 0.3 kJ/mol.", "net_unpaired_electrons": 0, "ligand_atoms_at_bonding_distance": "Bi has 3 I", "dipole_D": 2.45, "symmetry_within_0.3_Å": {"symmetry_number": 3}, "lowest_modes_cm-1": "44 44 55 159 159 163", "structure_Å": "Bi 0.482 -0.491 0.478; I -1.483 1.068 1.785; I 1.777 1.493 -1.067; I -1.089 -1.753 -1.506"}, "Bi2I6 (the dimer)": {"search": "The learned potential OrbMol-v2 relaxed 32 shaken starts, with its groups turned and its ligands swung about the metal. DFT relaxed the shape that it has in the crystal's start, and the potential's lowest. They ended within 0.3 kJ/mol.", "net_unpaired_electrons": 0, "ligand_atoms_at_bonding_distance": "Bi has 4 I; Bi has 3 I", "dipole_D": 2.44, "symmetry_within_0.3_Å": {"symmetry_number": 1}, "lowest_modes_cm-1": "14 19 20 32 33 39 45 49 50 53 57 69", "structure_Å": "Bi 0.735 -2.100 0.688; Bi -0.605 1.580 -0.598; I -0.989 -0.491 2.325; I 2.237 -3.419 2.718; I 0.380 3.099 -2.790; I -3.254 2.601 -0.425; I 2.574 -0.003 0.006; I -1.162 -0.930 -1.981"}}}, "run_times": ["rev-vdW-DF2 relaxation of a crystal and its cell in VASP (8 atoms): 121 s on 16 vCPUs (AMD EPYC).", "rev-vdW-DF2 force constants of a crystal by finite differences in VASP (64 atoms): 2,272 s on 16 vCPUs (AMD EPYC).", "phonons and free energies from the force constants, in Phonopy (8 atoms): 3 s on 4 vCPUs (AMD EPYC).", "single points on a crystal, up to r²SCAN+rVV10, in VASP (8 atoms): 119 s on 16 vCPUs (AMD EPYC).", "single points on a crystal, up to PBE0, in VASP (8 atoms): 1,289 s on 16 vCPUs (AMD EPYC).", "a search of a molecule's shapes, with the learned potential OrbMol-v2, 2 runs (4 to 8 atoms): 22 to 27 s each on 8 vCPUs (Intel Xeon).", "rev-vdW-DF2 relaxation of a molecule in VASP, 4 runs (4 to 8 atoms): 130 to 564 s each on 16 vCPUs (AMD EPYC, Intel Xeon).", "rev-vdW-DF2 force constants of a molecule by finite differences in VASP, 2 runs (4 to 8 atoms): 313 to 1,394 s each on 16 vCPUs (AMD EPYC).", "single points on a molecule, up to r²SCAN+rVV10, in VASP, 2 runs (4 to 8 atoms): 134 to 165 s each on 16 vCPUs (AMD EPYC, Intel Xeon).", "single points on a molecule, up to PBE0, in VASP, 2 runs (4 to 8 atoms): 75 to 111 s each on 16 vCPUs (AMD EPYC)."]}